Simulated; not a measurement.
{"formula": "Sc4RhGa12", "space_group": "Im-3m", "property": "orbital make-up of the electronic states", "method": {"name": "r²SCAN, with Löwdin's projections of the states", "program": "our DFT code", "known_error": "In our tests on 61 crystals, our DFT code and VASP agreed within 0.05 eV on a centre and 1 point on a share nine times in ten, but another choice of orbitals often changes a share by 10 to 60% of itself, and typically moves a centre by 0.1 eV, or by 0.3 for an early metal's d and 0.7 for a metal's p."}, "notes": ["Our DFT code projects the states on free atoms' orbitals, made orthogonal by Löwdin's method, and our own script averages over energy, so counts and shares are approximate.", "A shell's centre is the mean energy of the middle 80% of its filled states, over all its element's atoms, and its marks are the means around their 10% and 90% points. Its count includes its share of the bonds, so a formally empty shell has one too.", "Energies are from the Fermi level, and states are counted down to −12 eV, or −17 for Sc 3d, Ga 4s and Ga 4p. A shell may have gaps between its marks, so its centre is a mean and needn't be a level. Weight in a distant band can pull a mark far out, and the centre too.", "Densities of states are of both spins, and are converged to about 5%, except beside narrow peaks and in dips. Those at the Fermi level are averaged over about 0.1 eV, so beside a steep edge they take in its tail.", "The rest of the states lies in shells that aren't named, such as most elements' outer s, or in no orbital, as between the atoms. Most metals' empty p shells aren't projected on, so their neighbours' counts and shares take in part of that weight.", "The d shell of Sc is wide enough to take in part of the neighbours' states, so its weight in the filled states and at the Fermi level can be too high."], "structure": {"cell": {"a": 8.313}, "sites": [["Sc", "8c", 0.25, 0.25, 0.25], ["Rh", "2a", 0, 0, 0], ["Ga", "12d", 0.25, 0, 0.5], ["Ga", "12e", 0.2924, 0, 0]], "relaxed_in": "r²SCAN", "starting_structure": "a calculated one from the Alexandria database"}, "values": {"filled_shells": {"Sc 3d": {"electrons_per_atom": 2.0, "centre_eV": -2.12, "lower_mark_eV": -6.1, "upper_mark_eV": -0.4}, "Rh 4d": {"electrons_per_atom": 8.4, "centre_eV": -2.98, "lower_mark_eV": -4.8, "upper_mark_eV": -1.2}, "Ga 4s": {"electrons_per_atom": 1.1, "centre_eV": -6.51, "lower_mark_eV": -10.3, "upper_mark_eV": -2.1}, "Ga 4p": {"electrons_per_atom": 2.1, "centre_eV": -3.72, "lower_mark_eV": -8.6, "upper_mark_eV": -0.8}}, "states_at_the_fermi_level_per_eV_per_atom": 0.27, "mean_states_per_eV_per_atom_in_ranges_from_the_fermi_level": {"−1.5 to 0 eV": 0.46, "−0.3 to 0 eV": 0.31, "0 to 0.3 eV": 0.22, "0 to 1.5 eV": 0.32}, "shares_at_the_fermi_level_percent": {"Ga 4p": 42, "Sc 3d": 37, "Ga 4s": 12, "Rh 4d": 5, "the rest": 4}, "states_at_the_fermi_level_per_eV_per_atom_of_its_element": {"Sc 3d": 0.42, "Rh 4d": 0.25, "Ga 4s": 0.046, "Ga 4p": 0.16}}, "ground_state": {"method": "r²SCAN", "program": "our DFT code", "energy_above_hull_meV_per_atom": 7, "magnetic_order": "none"}, "notes_on_the_results": {"notes": ["Within 1.5 eV of the Fermi level the density of states, per eV and atom and averaged over about 0.1 eV, is highest (0.71) at −1.25 eV. It stays above half of that from −1.63 to −0.23 eV, which reaches beyond those 1.5 eV. Within 1.5 eV of the Fermi level it is lowest (0.19) at +0.20 eV."]}, "run_times": {"this_property": ["Our DFT code, r²SCAN single point with density of states (17 atoms, 6×6×6 k-mesh, 11×11×11 k-mesh for the density of states): 20 s on 16 vCPUs (AMD EPYC)."]}}